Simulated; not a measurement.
{"formula": "La2FeIr4P3", "space_group": "P-4m2", "property": "orbital make-up of the electronic states", "method": {"name": "r²SCAN, with Löwdin's projections of the states", "program": "our DFT code", "known_error": "In our tests on 61 crystals, our DFT code and VASP agreed within 0.05 eV on a centre and 1 point on a share nine times in ten, but another choice of orbitals often changes a share by 10 to 60% of itself, and typically moves a centre by 0.1 eV, or by 0.3 for an early metal's d and 0.7 for a metal's p."}, "notes": ["Our DFT code projects the states on free atoms' orbitals, made orthogonal by Löwdin's method, and our own script averages over energy, so counts and shares are approximate.", "A shell's centre is the mean energy of the middle 80% of its filled states, over all its element's atoms, and its marks are the means around their 10% and 90% points. Its count includes its share of the bonds, so a formally empty shell has one too.", "Energies are from the Fermi level, and states are counted down to −12 eV, or −17 for La 5d and P 3p. A shell may have gaps between its marks, so its centre is a mean and needn't be a level. Weight in a distant band can pull a mark far out, and the centre too.", "Densities of states are of both spins, and are converged to about 5%, except beside narrow peaks and in dips. Those at the Fermi level are averaged over about 0.1 eV, so beside a steep edge they take in its tail.", "The rest of the states lies in shells that aren't named, such as most elements' outer s, or in no orbital, as between the atoms. Most metals' empty p shells aren't projected on, so their neighbours' counts and shares take in part of that weight.", "The d shell of La is wide enough to take in part of the neighbours' states, so its weight in the filled states and at the Fermi level can be too high.", "The f shell of La is empty in the free atom, so its count is mixed in from other states, and its weight in the filled states and at the Fermi level depends much on the projection.", "These states are calculated without spin–orbit coupling, which would split Ir 5d.", "The remaining notes are on the crystal's structure and ground state.", "r²SCAN puts the magnetic metals Cr, Fe and Co too low in energy beside many of their compounds, so one that has been made can seem unstable, most of all where that element is among its competing phases.", "r²SCAN can give a metal moments that are too large, or that the real one lacks, and can choose the wrong order."], "values": {"filled_shells": {"La 5d": {"electrons_per_atom": 2.4, "centre_eV": -3.31, "lower_mark_eV": null, "upper_mark_eV": -0.7}, "La 4f": {"electrons_per_atom": 0.2, "centre_eV": -2.35, "lower_mark_eV": -5.6, "upper_mark_eV": -0.4}, "Fe 3d": {"electrons_per_atom": 6.6, "centre_eV": -3.33, "lower_mark_eV": -5.2, "upper_mark_eV": -0.9}, "Ir 5d": {"electrons_per_atom": 7.9, "centre_eV": -3.66, "lower_mark_eV": -6.1, "upper_mark_eV": -1.6}, "P 3p": {"electrons_per_atom": 3.5, "centre_eV": -5.32, "lower_mark_eV": -7.4, "upper_mark_eV": -1.4}}, "states_at_the_fermi_level_per_eV_per_atom": 0.31, "mean_states_per_eV_per_atom_in_ranges_from_the_fermi_level": {"−1.5 to 0 eV": 0.49, "−0.3 to 0 eV": 0.26, "0 to 0.3 eV": 0.45, "0 to 1.5 eV": 0.58}, "shares_at_the_fermi_level_percent": {"Ir 5d": 31, "La 5d": 23, "P 3p": 14, "Fe 3d": 14, "La 4f": 5, "the rest": 13}, "states_at_the_fermi_level_per_eV_per_atom_of_its_element": {"La 5d": 0.35, "La 4f": 0.075, "Fe 3d": 0.44, "Ir 5d": 0.24, "P 3p": 0.15}}, "structure": {"cell": {"a": 4.138, "c": 9.948}, "sites": [["La", "2g", 0, 0.5, 0.246], ["Fe", "1a", 0, 0, 0], ["Ir", "1c", 0.5, 0.5, 0.5], ["Ir", "1d", 0, 0, 0.5], ["Ir", "2g", 0, 0.5, 0.8736], ["P", "1b", 0.5, 0.5, 0], ["P", "2g", 0, 0.5, 0.6362]], "relaxed_in": "r²SCAN", "starting_structure": "a calculated one from the Alexandria database"}, "ground_state": {"method": "r²SCAN", "program": "our DFT code", "energy_above_hull_meV_per_atom": 49, "magnetic_order": "antiferromagnetic"}, "notes_on_the_results": {"notes": ["Part of La 5d lies far down, among the s bands, which pull its lower mark down to −9.1 eV, so that isn't given as a value.", "Within 1.5 eV of the Fermi level the density of states, per eV and atom and averaged over about 0.1 eV, is highest (0.84) at +0.50 eV. Within 1.5 eV of the Fermi level it is lowest (0.26) at −0.20 eV."]}, "run_times": {"this_property": ["Our DFT code, r²SCAN single point with density of states (20 atoms, 180 k-points, 896-point k-mesh for the density of states, spin-polarised): 2.5 min on 16 vCPUs (AMD EPYC)."]}}